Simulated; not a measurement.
{"title": "Selective deposition: binding and first reactions of RuCp₂ [bis(cyclopentadienyl)ruthenium] on bare amorphous HfO₂", "notation": "A star marks what is bound to the surface. Cp is cyclopentadienyl.", "series": [{"series": "Selective deposition: RuCp₂ [bis(cyclopentadienyl)ruthenium] on each surface", "what_changes": "the surface"}, {"series": "Selective deposition: each precursor on bare amorphous HfO₂", "what_changes": "the precursor"}], "method": {"slab": "The slab was cut from a glass that the learned potential PET-MAD-S 1.6 quenched from the melt, and that r²SCAN+rVV10 relaxed to zero stress. Its lower part is held, and carries three split water molecules. That potential placed the water, and annealed the slab, and r²SCAN+rVV10 then chose among several forms. For this record DFT relaxed all but the 49 held atoms of the slab's 93 (Hf₂₈H₆O₅₉), in a periodic cell of 11.05 by 10.82 Å at 92° (1.19 nm²) that is 32.5 Å high.", "dft": "Plane-wave PAW DFT, with a cutoff of 540 eV (around which the plane waves fade out), the Γ point alone, Gaussian smearing of 0.01 eV and a dipole correction. Each gas is one molecule in a box, at the same cutoff. Structures were converged on r²SCAN+rVV10's own forces, to 0.03 eV/Å unless a doubt says otherwise, by our optimiser, in which a learned potential only chooses the next point. Each energy is then a single point with a search for lower electronic states, magnetic ones included. The values in HSE06-D3(BJ), optB88-vdW, rev-vdW-DF2 and ωB97M-V are such single points on r²SCAN+rVV10's structures, and not those methods' own minima or saddles.", "search_for_poses": "Poses of the whole molecule were proposed by the learned potential PET-MAD-S 1.6.0 and another learned potential, from 240 starts and by brief heating. DFT relaxed 7 of the lowest. The bound state is the lowest that stayed whole, of those and of the reactions' own starts, and a lower one may exist.", "search_for_reactions": "The sorts of reaction were chosen by rule, from the molecule's groups and the face's sites. Each was searched with the potential PET-MAD (PET-MAD-S 1.6, learned from r²SCAN without spin), with D3(BJ) added, from many docked starts at a few sites of each kind and from the lowest poses, by climbing from half-made bonds and by driving them. A second search with a learned potential proposed further paths. DFT followed the likeliest paths of the likeliest sorts, going by their tops and by how firmly their products are held. A product is its own path's, where one was joined, and a lower one may lie at another site. No barrier was searched for between the gas, the bound state and a path's own start. A lower path, or another reaction altogether, may exist.", "warnings": "The optimiser's points go through the program's interface for dynamics, which can warn of a trajectory's energy whenever the search jumps to an unrelated structure. A real change of electronic state at a given structure shows against its single point, and is then listed as a doubt.", "states": "All of these are r²SCAN+rVV10's, unless a key names another method. An atom's number is its place in the cell, and a bonded neighbour is any atom within about 1.3 times the sum of the covalent radii, which at a saddle can be a mere contact. An imaginary wavenumber is from DFT's curvature along a direction that the optimiser's model gave, so its size is a lower limit. A slab's gap and edges are those of the whole thin slab at its k-points, surface states and underside included, so they aren't the material's own. Where a molecule has no bound empty level, its LUMO is a state of its box. The dipole is the whole cell's, and is positive where its positive end is on top. Lists of vibrations hold the other atoms still, and so can give a smaller imaginary one. Positions are those of the molecule and the atoms that hold it, with the vacuum along +z."}, "known_errors": ["This method's transition states missed our check against measurements: r²SCAN+rVV10 put 18 of 19, mostly of small molecules on silicon and metals, lower against the gas than experiments do, and was off by 0.38 eV on average (76% of their mean size, or 3.7 decades in a rate at 250 °C), and rev-vdW-DF2 by 0.30 eV (59%). A second check judged r²SCAN+rVV10's mean errors by pass marks that we fixed beforehand. Its measurements are mostly of small molecules, and its desorptions mostly of weakly bound ones, near 200 K. The 55 free-energy barriers to desorption from metals were 22% off, mostly too high, which passes, but is no better than guessing one value for all (rev-vdW-DF2 was 30% off, mostly too low, and misses). Without Au and Ag r²SCAN+rVV10's error is 32%, which would miss. The 31 on bare oxides and graphite were 18% off, which passes (rev-vdW-DF2 was 29% off, and misses). The 20 prefactors of desorption were 1.5 decades off, mostly too high, which only just passes, but is no better than guessing one value for all. The 16 free-energy barriers to a first reaction on metals were 26% off, mostly too low, which misses (rev-vdW-DF2 was 26% off, mostly too low, and misses). The 14 free-energy barriers to a layer's decomposition on metals were 51% off, mostly too high, which misses, and is no better than guessing one value for all (rev-vdW-DF2 was 50% off, and misses). The worst was four times too high, in a perfect layer that left its fragments no free site, and 3 more layers gave no value. The 10 chances that a precursor reacts at a collision were 4.2 decades off, too high in 8, which misses, and is no better than guessing one value for all (rev-vdW-DF2 was 4.0 decades off, too high in 8, and misses). About half of those references are our estimates from the dose that saturates a face, whereas the calculation is for its best site. The 12 chances that H₂ or CH₄ reacts at a collision with a metal were 1.6 decades off, too high in 12, which passes (rev-vdW-DF2 was 1.0 decades off, too high in 10, and passes). The 43 full layers' densities were 27% off, which misses. On metals the outcome was right for 42 of 43 molecules that react on heating, and 18 of 27 that leave whole, which misses. Another 5 of its slowest cases hadn't ended. No rate was checked for a precursor of Mo, Ru or Hf, on a native oxide, or for any precursor on a layer.", "In r²SCAN+rVV10, 39 bound states moved by 0.02 eV on average (1% of the binding), and by 0.2 eV at most. The tops of 34 fastest reactions moved by 0.11 eV (11% of the barrier): four were lower by 0.1 to 0.5 eV, and three were higher, the worst by 0.8 and 1.2 eV. Once a slower reaction's top fell by 0.5 eV, which made it the fastest. Both searches share their potentials and their rules for sites, so they can miss the same path.", "Outside the rates, energies are electronic ones, extrapolated to no smearing, with no zero-point, thermal or entropy terms and no spin–orbit coupling. They hold for this slab and coverage, and the slab's size wasn't varied for this case.", "The face is one ideal slab, without steps, defects or impurities other than any that its description names, and it carries one such molecule in each cell.", "These are calculated steps on ideal slabs, and no forecast of whether or where a film grows, even where the methods agree. A rule that we built on such steps called 22 of 50 published cases of selective deposition rightly (44%), where always saying “no selectivity” gets 25."], "doubts": ["This is one patch of 1.2 nm² of one glass, whose sites differ from each other and from other patches'."], "binding": {"value": {"quantity": "adsorption energy, which is negative where it binds. With its sign turned it's the barrier to desorption, if none lies in the way of adsorption", "eV": {"r²SCAN+rVV10": -1.21, "HSE06-D3(BJ)": -1.29, "optB88-vdW": -1.13, "rev-vdW-DF2": -0.96, "ωB97M-V": -1.24}, "agreement": "The slab's 5 methods with dispersion agree on the sign, and span 0.33 eV, or 27% of r²SCAN+rVV10's value."}, "relaxed_poses_above_the_lowest_in_r²SCAN+rVV10_eV": "0.00, 0.00, 0.06, 0.12, 1.17, 1.70, 1.71. These are the relaxations' own energies, before any search for a lower magnetic state.", "held_by": "2 bonds between its C and the face's Hf", "shortest_distances_Å": {"its C to the face's Hf": 2.67}, "states": {"the surface alone": {"bonded_neighbours_Å": {"Hf84": "O68 2.01, O83 2.01, O54 2.02, O81 2.06, O78 2.22"}, "bader_charges_e": {"Hf84": 2.67}, "gap_eV": {"r²SCAN+rVV10": 4.29, "HSE06-D3(BJ)": 5.35}, "band_edges_from_the_vacuum_eV": {"r²SCAN+rVV10": {"highest_filled": -7.09, "lowest_empty": -2.8}, "HSE06-D3(BJ)": {"highest_filled": -7.79, "lowest_empty": -2.43}}, "dipole_e_Å": -0.37}, "the free molecule": {"bonded_neighbours_Å": {"Ru94": "10 C at 2.18 to 2.18", "C98": "H103 1.08, C97 1.43, C99 1.43, Ru94 2.18", "C99": "H104 1.08, C98 1.43, C95 1.43, Ru94 2.18"}, "bader_charges_e": {"Ru94": 0.66, "C98": -0.11, "C99": -0.11}, "homo_lumo_gap_eV": {"r²SCAN+rVV10": 4.29, "HSE06-D3(BJ)": 5.16}}, "the bound molecule": {"bonded_neighbours_Å": {"Hf84": "O68 2.01, O81 2.05, O83 2.09, O54 2.09, O78 2.24, C99 2.67, C98 2.73", "Ru94": "10 C at 2.16 to 2.19", "C98": "H103 1.09, C97 1.43, C99 1.46, Ru94 2.16, Hf84 2.73", "C99": "H104 1.08, C95 1.43, C98 1.46, Ru94 2.16, Hf84 2.67"}, "bader_charges_e": {"Hf84": 2.67, "Ru94": 0.7, "C98": -0.27, "C99": -0.25, "sum over the atoms from the gas": 0.08}, "gap_eV": {"r²SCAN+rVV10": 3.36, "HSE06-D3(BJ)": 4.5}, "dipole_e_Å": 0.25}}, "vibrations": {"method": "r²SCAN+rVV10, harmonic, with imaginary wavenumbers written as negative", "moving_atoms": "C10H10ORu", "zero_point_energy_less_the_reactants_eV": 0.03, "wavenumbers_per_cm": [3255, 3240, 3236, 3230, 3229, 3225, 3216, 3215, 3199, 3123, 1437, 1435, 1423, 1417, 1379, 1378, 1352, 1336, 1275, 1263, 1122, 1105, 1076, 1070, 1066, 1060, 1022, 1015, 1011, 989, 943, 910, 903, 897, 879, 860, 850, 848, 848, 831, 825, 824, 820, 815, 609, 607, 601, 593, 563, 530, 481, 463, 412, 399, 381, 342, 257, 173, 160, 93, 80, 64, 42, 33, 24, 21]}, "positions_Å": "O54 0.51 6.82 13.94; O68 3.05 8.12 14.29; O78 0.88 4.93 15.84; O81 3.38 5.29 15.43; O83 0.97 8.56 15.88; Hf84 2.01 6.82 15.40; Ru94 2.92 7.23 19.91; C95 2.44 5.54 18.63; C96 3.86 5.67 18.70; C97 4.22 6.96 18.19; C98 3.02 7.64 17.79; C99 1.90 6.75 18.07; H100 1.87 4.67 18.91; H101 4.54 4.92 19.05; H102 5.22 7.34 18.09; H103 2.96 8.68 17.46; H104 0.86 6.99 17.95; C105 2.15 7.01 21.94; C106 1.60 8.19 21.35; C107 2.68 9.08 21.04; C108 3.89 8.44 21.43; C109 3.57 7.16 21.98; H110 1.59 6.16 22.28; H111 0.55 8.38 21.17; H112 2.59 10.04 20.57; H113 4.89 8.85 21.32; H114 4.27 6.44 22.37"}, "reactions": [{"sort": "scission of its Ru–C₅H₅ bond", "equation": "RuCp₂ → Ru(C₅H₅)* + C₅H₅*", "outcome": "All the structures that it had calculated, on any proposed path, were then linked to their near neighbours. The top that is given is the highest structure on the lowest such chain from the whole molecule to a product of this sort, perhaps at another site. That product is the one given on the surface. Any doubts or notes on a saddle or a path are the first search's.", "doubts": ["Its top is the highest structure on the lowest way through all that DFT's search calculated, and may be no true saddle."], "values": [{"quantity": "barrier, from the bound molecule to the approximate top", "eV": {"r²SCAN+rVV10": 1.76, "HSE06-D3(BJ)": 1.74, "optB88-vdW": 1.67, "rev-vdW-DF2": 1.87, "ωB97M-V": 1.83}, "agreement": "The slab's 5 methods with dispersion span 0.20 eV, or 11% of r²SCAN+rVV10's value."}, {"quantity": "energy of the approximate top, from the reactants apart", "eV": {"r²SCAN+rVV10": 0.55, "HSE06-D3(BJ)": 0.45, "optB88-vdW": 0.54, "rev-vdW-DF2": 0.91, "ωB97M-V": 0.59}, "agreement": "The slab's 5 methods with dispersion agree on the sign, and span 0.46 eV, or 84% of r²SCAN+rVV10's value."}, {"quantity": "reaction energy with all the products on the surface, from the reactants apart", "eV": {"r²SCAN+rVV10": -0.9, "HSE06-D3(BJ)": -1.05, "optB88-vdW": -0.78, "rev-vdW-DF2": -0.47, "ωB97M-V": -0.92}, "agreement": "The slab's 5 methods with dispersion agree on the sign, and span 0.58 eV, or 64% of r²SCAN+rVV10's value."}], "states": [{"state": "the approximate top", "lengths_Å": {"Ru94–O82": 2.12, "C95–Hf84": 3.41, "Ru94–C95": 4.08, "Ru94–C96": 3.45, "Ru94–C97": 3.57, "Ru94–C98": 4.28, "Ru94–C99": 4.57}, "bonded_neighbours_Å": {"O82": "Hf74 2.05, Hf64 2.09, Ru94 2.12", "Hf84": "O81 2.03, O68 2.07, O54 2.23, O78 2.24, O83 2.26, C99 2.39, C98 2.53", "Ru94": "C106 2.08, C109 2.09, C105 2.09, C107 2.10, C108 2.13, O82 2.12, O83 2.39", "C95": "H100 1.08, C96 1.39, C99 1.42", "C96": "H101 1.08, C95 1.39, C97 1.40", "C97": "H102 1.08, C98 1.40, C96 1.40", "C98": "H103 1.08, C97 1.40, C99 1.45, Hf84 2.53", "C99": "H104 1.08, C95 1.42, C98 1.45, Hf84 2.39"}, "bader_charges_e": {"O82": -1.28, "Hf84": 2.62, "Ru94": 0.88, "C95": -0.05, "C96": -0.04, "C97": -0.03, "C98": -0.26, "C99": -0.3}, "gap_eV": {"r²SCAN+rVV10": 2.2, "HSE06-D3(BJ)": 3.31}, "dipole_e_Å": -0.29}, {"state": "the products together on the surface", "bonded_neighbours_Å": {"O82": "Ru94 2.01, Hf74 2.09, Hf64 2.17", "Hf84": "O68 2.13, O81 2.14, O83 2.15, O78 2.15, O54 2.58, C97 2.53, C98 2.54, C99 2.58, C96 2.59, C95 2.60", "Ru94": "O82 2.01, O75 2.06, C107 2.11, C105 2.13, C106 2.13, C109 2.14, C108 2.17", "C95": "H100 1.08, C96 1.41, C99 1.42, Hf84 2.60", "C96": "H101 1.08, C95 1.41, C97 1.41, Hf84 2.59", "C97": "H102 1.08, C98 1.41, C96 1.41, Hf84 2.53", "C98": "H103 1.08, C99 1.41, C97 1.41, Hf84 2.54", "C99": "H104 1.08, C98 1.41, C95 1.42, Hf84 2.58"}, "bader_charges_e": {"O82": -1.26, "Hf84": 2.6, "Ru94": 0.77, "C95": -0.15, "C96": -0.11, "C97": -0.2, "C98": -0.2, "C99": -0.17}, "gap_eV": {"r²SCAN+rVV10": 1.97, "HSE06-D3(BJ)": 3.26}, "dipole_e_Å": 0.08}], "vibrations_at_its_top": {"method": "r²SCAN+rVV10, harmonic, with imaginary wavenumbers written as negative", "moving_atoms": "C10H10O2Ru", "zero_point_energy_less_the_reactants_eV": -0.03, "wavenumbers_per_cm": [3240, 3230, 3214, 3211, 3208, 3194, 3187, 3186, 3168, 3159, 1489, 1464, 1423, 1413, 1390, 1375, 1371, 1362, 1283, 1266, 1153, 1117, 1098, 1085, 1068, 1059, 1052, 1015, 1013, 995, 919, 893, 887, 861, 852, 851, 846, 835, 826, 823, 810, 768, 731, 676, 615, 601, 582, 579, 568, 482, 461, 449, 440, 435, 387, 362, 301, 265, 157, 146, 141, 118, 108, 107, 101, 60, 45, 37, -80]}, "positions_Å": {"the approximate top": "O54 0.49 6.88 14.03; Hf64 2.35 10.08 14.74; O68 3.04 8.12 14.28; Hf74 4.57 11.97 16.24; O78 0.94 4.90 15.83; O81 3.42 5.28 15.21; O82 2.97 10.75 16.61; O83 1.02 8.73 15.96; Hf84 2.11 6.79 15.56; Ru94 1.03 10.60 17.45; C95 1.97 6.92 18.96; C96 2.60 8.12 19.27; C97 3.64 8.34 18.35; C98 3.70 7.25 17.47; C99 2.64 6.34 17.85; H100 1.13 6.48 19.47; H101 2.33 8.78 20.08; H102 4.29 9.20 18.32; H103 4.54 7.02 16.84; H104 2.63 5.27 17.66; C105 0.82 12.28 18.67; C106 1.20 11.14 19.45; C107 0.16 10.14 19.30; C108 -0.85 10.67 18.45; C109 -0.43 11.97 18.03; H110 1.40 13.19 18.57; H111 2.10 11.04 20.03; H112 0.15 9.16 19.75; H113 -1.76 10.16 18.15; H114 -0.97 12.62 17.35", "the products together on the surface": "Hf64 2.33 10.03 14.72; Hf74 4.62 12.06 16.17; O75 1.27 12.06 15.04; O82 2.90 10.96 16.60; Hf84 2.16 6.84 15.81; Ru94 1.29 12.06 17.10; C95 1.68 6.50 18.34; C96 1.84 7.89 18.16; C97 3.17 8.13 17.75; C98 3.84 6.88 17.71; C99 2.92 5.88 18.07; H100 0.75 6.01 18.62; H101 1.06 8.63 18.23; H102 3.59 9.09 17.54; H103 4.87 6.73 17.46; H104 3.14 4.82 18.12; C105 1.55 13.04 18.97; C106 1.01 11.75 19.19; C107 -0.25 11.68 18.49; C108 -0.52 12.95 17.90; C109 0.60 13.78 18.17; H110 2.51 13.40 19.31; H111 1.48 10.94 19.73; H112 -0.87 10.80 18.40; H113 -1.40 13.22 17.33; H114 0.70 14.81 17.86"}}], "rates": {"about": "Rates are by transition-state theory, from each named method's energies on r²SCAN+rVV10's structures, with a value for each temperature. The spread is the range of the methods' logarithms. rev-vdW-DF2 and optB88-vdW are close kin, so their agreement shows little. Gases are ideal, with their translation, rigid rotation, symmetry number and spin. Calculated vibrations are r²SCAN+rVV10's harmonic ones, of the whole molecule and of the surface's light atoms that it engages. A small imaginary one counts as real, and any under 50 cm⁻¹ is raised to that. Every site is taken to cover 0.2 nm², to match the calculated one, to ignore its neighbours and to trap each molecule that strikes it while it's empty. Desorption follows from that by detailed balance. “At once” marks a constant over kT/h, about 10¹³ s⁻¹, where this theory fails and no spread is given. A reaction's rate is how fast an unreacted site is converted for good, if that were its only reaction. A product can fall back until its by-product leaves, or until a further step uses it up, which is assumed to take a second. Only the time that a site spends unreacted is counted, so a rate can exceed that step's. The rate includes the wait for a molecule, so it can't exceed the collisions, and methods that all reach that limit may still differ on the barrier. Tunnelling, other conformers and a weakly bound molecule's free gliding are left out, so the spread isn't the whole error. These are single steps on an ideal face, and not rates of growth.", "celsius": [150, 250, 350, 450], "gas_pressure_Pa": 10, "log10_collisions_with_a_site_per_second": [4.2, 4.2, 4.1, 4.1], "the_whole_molecule": {"vibrations": "calculated", "entropy_of_adsorption_J_per_mol_K_at_250_C_and_1_bar": -167, "desorption": {"log10_prefactor_per_second_at_250_C": 16.7, "arrhenius_activation_energy_eV_at_250_C": {"r²SCAN+rVV10": 1.1, "rev-vdW-DF2": 0.85, "optB88-vdW": 1.02, "HSE06-D3(BJ)": 1.18, "ωB97M-V": 1.13}, "log10_rate_constant_per_second": {"r²SCAN+rVV10": [3.6, 6.1, 7.8, 9.0], "rev-vdW-DF2": [6.5, 8.5, 9.8, 10.7], "optB88-vdW": [4.5, 6.9, 8.4, 9.5], "HSE06-D3(BJ)": [2.6, 5.3, 7.1, 8.4], "ωB97M-V": [3.2, 5.8, 7.6, 8.8], "spread": [3.9, 3.2, 2.7, 2.3]}}, "log10_share_of_sites_taken_if_it_did_not_react": {"r²SCAN+rVV10": [-0.1, -2.0, -3.7, -4.9], "rev-vdW-DF2": [-2.3, -4.3, -5.6, -6.6], "optB88-vdW": [-0.5, -2.7, -4.3, -5.4], "HSE06-D3(BJ)": [0.0, -1.2, -3.0, -4.3], "ωB97M-V": [0.0, -1.7, -3.4, -4.7], "spread": [2.3, 3.1, 2.6, 2.3]}}, "reactions": [{"equation": "RuCp₂ → Ru(C₅H₅)* + C₅H₅*", "note": "An approximate top stands in for its transition state, so its rate is rough. By r²SCAN+rVV10 at 350 °C its product mostly falls back, so its rate rests on the assumed further step, and would be higher if that is quicker.", "vibrations": "calculated", "over_its_transition_state_from_the_bound_molecule": {"log10_prefactor_per_second_at_250_C": 13.0, "arrhenius_activation_energy_eV_at_250_C": {"r²SCAN+rVV10": 1.73, "rev-vdW-DF2": 1.84, "optB88-vdW": 1.64, "HSE06-D3(BJ)": 1.71, "ωB97M-V": 1.8}, "log10_rate_constant_per_second": {"r²SCAN+rVV10": [-7.6, -3.7, -1.0, 0.9], "rev-vdW-DF2": [-9.0, -4.8, -1.9, 0.2], "optB88-vdW": [-6.6, -2.8, -0.3, 1.6], "HSE06-D3(BJ)": [-7.4, -3.5, -0.8, 1.1], "ωB97M-V": [-8.5, -4.4, -1.6, 0.4], "spread": [2.4, 2.0, 1.6, 1.4]}}, "log10_reverse_rate_constant_per_second": {"r²SCAN+rVV10": [-3.2, 0.0, 2.2, 3.7], "rev-vdW-DF2": [-2.3, 0.7, 2.8, 4.3], "optB88-vdW": [-1.6, 1.3, 3.2, 4.7], "HSE06-D3(BJ)": [-3.7, -0.5, 1.8, 3.4], "ωB97M-V": [-3.9, -0.6, 1.7, 3.3], "spread": [2.3, 1.9, 1.5, 1.4]}, "log10_rate_of_first_reaching_its_product_per_site_per_second": {"r²SCAN+rVV10": [-7.7, -5.6, -4.7, -4.0], "rev-vdW-DF2": [-11.3, -9.1, -7.6, -6.4], "optB88-vdW": [-7.0, -5.5, -4.6, -3.9], "HSE06-D3(BJ)": [-7.4, -4.7, -3.8, -3.2], "ωB97M-V": [-8.5, -6.0, -5.0, -4.2], "spread": [4.3, 4.4, 3.8, 3.2]}, "log10_rate_per_site_per_second": {"r²SCAN+rVV10": [-7.7, -5.9, -6.8, -7.7], "rev-vdW-DF2": [-11.3, -9.9, -10.3, -10.7], "optB88-vdW": [-7.1, -6.8, -7.8, -8.5], "HSE06-D3(BJ)": [-7.4, -4.8, -5.6, -6.6], "ωB97M-V": [-8.5, -6.1, -6.7, -7.5], "spread": [4.2, 5.1, 4.7, 4.1]}}]}, "run_times": ["placing of the adsorbate's starts, by geometry alone: 4 s on 4 vCPUs (Intel Xeon).", "relaxations with a learned potential, and not DFT, 2 runs (114 atoms): 2 to 56 s each on one shared H100.", "anneals by molecular dynamics, and relaxations with a learned potential, and not DFT, 2 runs (114 atoms): 52 to 85 s each on one shared H100.", "search for poses with the learned potential PET-MAD-S 1.6.0 and D3 (114 atoms): 1,285 s on 16 vCPUs (AMD EPYC).", "r²SCAN+rVV10 relaxation, with the learned potential PET-MAD choosing the steps, 13 runs (93 to 114 atoms): 73 to 408 s each on 16 vCPUs (AMD EPYC, Intel Xeon).", "r²SCAN+rVV10 single point, with a search for lower electronic states, 10 runs (93 to 114 atoms): 112 to 513 s each on 16 vCPUs (AMD EPYC, Intel Xeon).", "r²SCAN+rVV10 relaxation of a molecule in the DFT code, with the learned potential PET-MAD choosing the steps (21 atoms): 28 s on 8 vCPUs (AMD EPYC).", "r²SCAN+rVV10 single point of a molecule in the DFT code, with a search for lower electronic states (21 atoms): 63 s on 8 vCPUs (AMD EPYC).", "search for the step's paths with the learned potential PET-MAD and D3(BJ) (114 atoms): 6,940 s on 16 vCPUs (Intel Xeon).", "first guesses at the step's saddles with the learned potential PET-MAD and D3(BJ) (114 atoms): 407 s on 16 vCPUs (AMD EPYC).", "searches for saddles and their ends with a learned potential, and not DFT, 3 runs (114 atoms): 34 to 535 s each on one shared H100.", "turning groups about their bonds, with no energies: 4 s on 4 vCPUs (AMD EPYC).", "checks of the proposed structures with the learned potential PET-MAD and D3(BJ) (114 atoms): 368 s on 8 vCPUs (AMD EPYC).", "r²SCAN+rVV10 search for saddles and their ends in the DFT code, with the learned potential PET-MAD choosing the steps (114 atoms): 10,919 s on 32 vCPUs (Intel Xeon).", "search for the lowest product with the learned potential PET-MAD and D3(BJ) (114 atoms): 636 s on 16 vCPUs (AMD EPYC).", "r²SCAN+rVV10 search near a path's top in the DFT code, with the learned potential PET-MAD choosing the steps, 2 runs (114 atoms): 302 to 349 s each on 16 vCPUs (AMD EPYC, Intel Xeon).", "rev-vdW-DF2 single point, with a search for lower electronic states, 6 runs (93 to 114 atoms): 53 to 260 s each on 16 vCPUs (AMD EPYC, Intel Xeon).", "optB88-vdW single point, with a search for lower electronic states, 6 runs (93 to 114 atoms): 80 to 240 s each on 16 vCPUs (AMD EPYC, Intel Xeon).", "HSE06-D3(BJ) single point, with a search for lower electronic states, 6 runs (93 to 114 atoms): 442 to 1,768 s each on 16 vCPUs (AMD EPYC, Intel Xeon).", "ωB97M-V single point, with a search for lower electronic states, 5 runs (93 to 114 atoms): 2,058 to 6,385 s each on 16 vCPUs (AMD EPYC, Intel Xeon).", "rev-vdW-DF2 single point of a molecule in the DFT code, with a search for lower electronic states (21 atoms): 24 s on 8 vCPUs (AMD EPYC).", "optB88-vdW single point of a molecule in the DFT code, with a search for lower electronic states (21 atoms): 28 s on 8 vCPUs (AMD EPYC).", "HSE06-D3(BJ) single point of a molecule in the DFT code, with a search for lower electronic states (21 atoms): 12 s on one H200.", "ωB97M-V single point of a molecule in the DFT code, with a search for lower electronic states (21 atoms): 16 s on one H200.", "a run of the DFT code that needed more memory (114 atoms): 1,257 s on 16 vCPUs (AMD EPYC).", "ωB97M-V single point, with a search for lower electronic states (114 atoms): 1,633 s on 32 vCPUs (AMD EPYC).", "r²SCAN+rVV10 force constants by finite differences in the DFT code, 14 runs (93 to 114 atoms): 83 to 4,416 s each on 16 vCPUs (AMD EPYC, Intel Xeon).", "r²SCAN+rVV10 force constants by finite differences in the DFT code (21 atoms): 819 s on 8 vCPUs (AMD EPYC)."]}